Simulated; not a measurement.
{"formula": "Nb4GaSi", "space_group": "P4/mcc", "property": "optical response and colour of a metal", "method": {"name": "r²SCAN", "program": "dft", "known_error": "In our tests on 21 metals, its reflectance near 633 nm missed the measured one by 4 percentage points in the median, but by 19 to 28 in copper, TiN and AuAl₂, and in an earlier test by 38 in VN."}, "notes": ["The spectrum is that of independent particles, without local fields or spin–orbit coupling. The free electrons' damping isn't calculated, but taken as 0.1 eV. The transitions between bands are smeared by 0.1 eV, and their lifetimes, which would smooth peaks and dips, are left out.", "A reflectance is a flat surface's at normal incidence, and the colour is that of its mirror reflection in daylight. They and ε are means over polarisations. The film is free-standing and has that mean ε, and the sunlight is AM1.5G. The sphere is far smaller than the wavelength, and a value for a range is a mean over photon energy.", "The lowest plasmon is taken as the first energy at which ε₁ rises through zero with an ε₂ under 2, or under 5 if that zero is sharp. The strongest peak of energy loss can lie far higher. Over 8 eV ε₁ often grazes zero, so the plasmon can be many eV wide, and another zero could have counted. Its energy hasn't been tested against measurement."], "structure": {"cell": {"a": 6.231, "c": 5.15}, "sites": [["Nb", "8m", 0.1654, 0.3472, 0], ["Ga", "2a", 0, 0, 0.25], ["Si", "2c", 0.5, 0.5, 0.25]], "relaxed_in": "r²SCAN", "starting_structure": "a calculated one from the Alexandria database"}, "values": {"unscreened_plasma_energy_of_free_electrons_eV": 3.51, "least_unscreened_plasma_energy_over_polarisations_eV": 2.96, "polarisation_of_plasmon_and_onset": "along c", "lowest_plasmon_eV": 19.43, "interband_onset_eV": null, "reflectance_percent": {"450 nm": 55, "550 nm": 55, "633 nm": 57, "650 nm": 57}, "permittivity_at_633_nm": {"ε1": 1.3, "ε2": 26}, "interband_ε2": {"0.5 eV": 54, "0.75 eV": 39, "1 eV": 36, "1.25 eV": 34, "1.5 eV": 33, "2 eV": 25, "3 eV": 17, "5 eV": 11}, "colour_CIELAB": {"L*": 79, "a*": 1, "b*": 0, "C*": 1}, "sunlight_absorbed_by_an_opaque_piece_percent": 41, "daylight_through_a_10_nm_film_percent": 18, "width_of_hyperbolic_range_eV": 0.0, "absorption_of_a_small_sphere_in_water_um2_per_um3": {"400 to 700 nm": 12, "700 to 1350 nm": 4.1}, "mean_interband_ε2_from_800_to_2500_nm": 37}, "ground_state": {"method": "r²SCAN", "program": "dft", "energy_above_hull_meV_per_atom": 41, "magnetic_order": "none"}, "notes_on_the_results": {"notes": ["The free electrons' plasma energy is 3.51 eV (3.0 across c and 4.4 along c). The plasmon is given for light polarised along c, where the crystal conducts best. That polarisation's ε₁ first rises through zero at 1.34 eV, but with an ε₂ of 26 that is too damped to count as a plasmon. The lowest zero that is sharp, or has little loss, is the plasmon at 19.43 eV.", "For light polarised along c, the ε₂ of the transitions between bands is already over 1 at 0.3 eV, the lowest energy that is looked at, so no onset is given. A clear window, in which it stays under 1 just above the plasmon, is looked for only where the plasmon lies under 5 eV.", "At 633 nm, depending on the polarisation, it reflects 59% across c and 52% along c, a contrast of 7 points.", "The absorption of a small sphere of it in water has no strong, clear peak between 0.5 and 5 eV, but rises to 44 μm² per μm³ by 5 eV. The sphere's plasmon needs ε₁ near −3.5 and a small ε₂.", "From 3.34 eV to 4.18 eV, ε₁ is negative for one polarisation and positive for another, and that is the widest of several such stretches. But to count as hyperbolic it has to be larger in size than ε₂ in both, and no such range is 0.05 eV wide. Within that stretch it comes nearest at 3.52 eV, where ε is −2.1 + 15i across c and 1.8 + 12i along c."]}, "run_times": {"this_property": ["r²SCAN single point with independent-particle optics (12 atoms, 300 k-points, 150-point k-mesh for the optics, 170 bands, k·p interpolation between the k-points): 73 s on 4 vCPUs (AMD EPYC)."]}}